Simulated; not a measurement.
{"title": "A matched pair for the selective deposition of Si: SiHCl₃, with no inhibitor, on bare Si and on Si₂N₂O", "precursor": "SiHCl₃ [trichlorosilane]", "series": ["Selective deposition: each precursor, with no inhibitor, on two surfaces. The first is bare Si(100), with buckled dimers (p(2×2)), and the second is amorphous Si₂N₂O with 1.7 NH₂, 3.4 OH and 3.4 NH per nm²", "Selective deposition: SiHCl₃ [trichlorosilane], with no inhibitor, on two surfaces. The first is bare Si(100), with buckled dimers (p(2×2)), and the second is each member in turn"], "method": "Plane-wave PAW DFT, on periodic slabs. Learned potentials quenched any glass and proposed the poses and paths, and r²SCAN+rVV10 refined the lowest, so it gives the structures, bond lengths and charges. The other functionals' energies are single points on those structures, with hybrids only where the slab has a gap. A lower pose or path may exist, and only a few sorts of first reaction were searched.", "known_errors": "Such calculations failed our test of whether they predict a measured selectivity. A kinetic rule, which we fixed beforehand, turned their energies into a call of growth on one surface, on the other, or with no selectivity. It was right for 22 of 50 published cases (44%), where always saying “no selectivity” is right for 25. Of the 25 selective cases it got 6 and had 3 backwards, and it called 9 of the other 25 selective. Where all the functionals agreed it was right for 19 of 38. On 24 further cases it got 11, as does that same guess. This tests the slabs, the energies and that rule together, and says nothing of any one energy's accuracy. The simpler comparisons of rates that are given here weren't tested themselves, and neither they nor the methods' agreement should be read as a forecast of whether or where a film grows. Each surface is one small, ideal patch, which is taken to stay as it is. A rate is that of the most reactive site that was found, however scarce, so a face with few such sites can seem as reactive as one with many. Steps, grain boundaries, dirt, later reactions, the precursor's decomposition in the gas and the growth of nuclei are left out, so a ratio of first steps' rates isn't a film's selectivity. This method's transition states missed our check against measurements: r²SCAN+rVV10 put 18 of 19, mostly of small molecules on silicon and metals, lower against the gas than experiments do, and was off by 0.38 eV on average (76% of their mean size, or 3.7 decades in a rate at 250 °C), and rev-vdW-DF2 by 0.30 eV (59%). A second check judged r²SCAN+rVV10's mean errors by pass marks that we fixed beforehand. Its measurements are mostly of small molecules, and its desorptions mostly of weakly bound ones, near 200 K. The 55 free-energy barriers to desorption from metals were 22% off, mostly too high, which passes, but is no better than guessing one value for all (rev-vdW-DF2 was 30% off, mostly too low, and misses). Without Au and Ag r²SCAN+rVV10's error is 32%, which would miss. The 31 on bare oxides and graphite were 18% off, which passes (rev-vdW-DF2 was 29% off, and misses). The 20 prefactors of desorption were 1.5 decades off, mostly too high, which only just passes, but is no better than guessing one value for all. The 16 free-energy barriers to a first reaction on metals were 26% off, mostly too low, which misses (rev-vdW-DF2 was 26% off, mostly too low, and misses). The 14 free-energy barriers to a layer's decomposition on metals were 51% off, mostly too high, which misses, and is no better than guessing one value for all (rev-vdW-DF2 was 50% off, and misses). The worst was four times too high, in a perfect layer that left its fragments no free site, and 3 more layers gave no value. The 10 chances that a precursor reacts at a collision were 4.2 decades off, too high in 8, which misses, and is no better than guessing one value for all (rev-vdW-DF2 was 4.0 decades off, too high in 8, and misses). About half of those references are our estimates from the dose that saturates a face, whereas the calculation is for its best site. The 12 chances that H₂ or CH₄ reacts at a collision with a metal were 1.6 decades off, too high in 12, which passes (rev-vdW-DF2 was 1.0 decades off, too high in 10, and passes). The 43 full layers' densities were 27% off, which misses. On metals the outcome was right for 42 of 43 molecules that react on heating, and 18 of 27 that leave whole, which misses. Another 5 of its slowest cases hadn't ended. No rate was checked for a precursor of Mo, Ru or Hf, on a native oxide, or for any precursor on a layer. The Si₂N₂O slab isn't in its lowest form. The values here count from the slab as it was prepared, unless they say otherwise.", "definitions": "Energies are electronic ones, in eV, with no zero-point term. A binding energy, a top and a reaction energy count from the surface and the molecule apart, and are negative where they lie lower. A reaction's top is its highest saddle, or what stands in for one, and its products may lie higher still. Its barrier is that top above the whole molecule's bound state, as it's given. No barrier was searched between that state and the gas or a path's start, so the desorption barrier is taken as the binding's size. A reaction's values are those of the site where its path was followed, and its product may lie lower at another. A table of the fastest reaction's rates takes each method's own fastest at each temperature. Where an earlier saddle is given, though, it does lie between the gas and the bound state, and the top is the highest after it. A star marks what is bound to the surface, and ·H a molecule or ligand that has taken up a hydrogen.", "rates": {"about": "Rates are by transition-state theory, from each named method's energies on r²SCAN+rVV10's structures, with a value for each temperature. The spread is the range of the methods' logarithms. rev-vdW-DF2 and optB88-vdW are close kin, so their agreement shows little. Gases are ideal, with their translation, rigid rotation, symmetry number and spin. Calculated vibrations are r²SCAN+rVV10's harmonic ones, of the whole molecule and of the surface's light atoms that it engages. A small imaginary one counts as real, and any under 50 cm⁻¹ is raised to that. Estimated vibrations come from a rule of ours, which turns a gas's rigid motions into soft vibrations and is fitted to calculated ones, so their prefactors are only typical ones. On 919 calculated states, most of them outside that fit, it misses the free energy's thermal part by 12% on average (about 13-fold in a rate at 280 °C), and by far more with bulky ligands, so it's shifted to match a like calculated state where there is one. Every site is taken to cover 0.2 nm², to match the calculated one, to ignore its neighbours and to trap each molecule that strikes it while it's empty. Desorption follows from that by detailed balance. Where an earlier saddle lies between the gas and the bound molecule, desorption has to cross that too. “At once” marks a constant over kT/h, about 10¹³ s⁻¹, where this theory fails and no spread is given. A reaction's rate is how fast an unreacted site is converted for good, if that were its only reaction. A product can fall back until its by-product leaves, or until a further step uses it up, which is assumed to take a second. Only the time that a site spends unreacted is counted, so a rate can exceed that step's. The rate includes the wait for a molecule, so it can't exceed the collisions, and methods that all reach that limit may still differ on the barrier. Tunnelling, other conformers and a weakly bound molecule's free gliding are left out, so the spread isn't the whole error. These are single steps on an ideal face, and not rates of growth.", "celsius": [400, 500, 600], "pressures_Pa": {"precursor": 10}}, "surfaces": {"bare Si": {"is": "bare Si(100), with buckled dimers (p(2×2))", "note": "The p(2×2) buckling stands in for the real face's closely related c(4×2).", "slab's_band_edges_from_the_vacuum_eV": {"r²SCAN+rVV10": {"highest_filled": -5.35, "lowest_empty": -4.9}, "HSE06-D3(BJ)": {"highest_filled": -5.51, "lowest_empty": -4.7}}}, "Si₂N₂O": {"is": "amorphous Si₂N₂O with 1.7 NH₂, 3.4 OH and 3.4 NH per nm²", "note": "This is one patch of 1.2 nm² of one glass, whose sites differ from each other and from other patches'. Its top has tetrahedra that share an edge, which may be unusually reactive.", "slab's_band_edges_from_the_vacuum_eV": {"r²SCAN+rVV10": {"highest_filled": -5.58, "lowest_empty": -1.13}, "HSE06-D3(BJ)": {"highest_filled": -6.24, "lowest_empty": -1.03}}}}, "precursor_on_the_clean_surfaces": {"bare Si": {"cell": "1.18 nm², 72 atoms before the gas, 2×2 k-points and 510 eV", "doubts": ["Scissions were searched for within a row of dimers. One across the trough between two rows is given only if a pose fell that way, and its top might be lower, as one molecule's was by 0.25 eV."], "whole_molecule": {"held_by": "no bond or hydrogen bond, going by distances", "shortest_distances_Å": {"its Cl to the face's Si": 3.05}, "binding_energy_eV": {"r²SCAN+rVV10": -0.42, "rev-vdW-DF2": -0.43, "optB88-vdW": -0.54, "HSE06-D3(BJ)": -0.61, "spread": "0.19 eV (45%)"}, "vibrations": "calculated", "desorption": {"log10_rate_constant_per_second": {"r²SCAN+rVV10": ["at once", "at once", "at once"], "rev-vdW-DF2": ["at once", "at once", "at once"], "optB88-vdW": [12.6, 13.0, 13.2], "HSE06-D3(BJ)": [12.0, 12.5, 12.8]}}}, "fastest_reaction_by_r²SCAN+rVV10_at_500_C": {"equation": "SiHCl₃ → SiHCl₂* + Cl* (one of its paths)", "sort": "scission of its Si–Cl bond", "lengths_at_its_top_Å": {"Si–Cl, parting": 2.16, "Si–Si, forming": 3.04, "Cl–Si, forming": 2.39}, "barrier_eV": {"r²SCAN+rVV10": 0.16, "rev-vdW-DF2": 0.2, "optB88-vdW": 0.24, "HSE06-D3(BJ)": 0.17, "spread": "0.08 eV (50%)"}, "top_eV": {"r²SCAN+rVV10": -0.26, "rev-vdW-DF2": -0.24, "optB88-vdW": -0.3, "HSE06-D3(BJ)": -0.44, "spread": "0.20 eV (77%)"}, "reaction_energy_eV": {"r²SCAN+rVV10": -2.45, "rev-vdW-DF2": -2.3, "optB88-vdW": -2.45, "HSE06-D3(BJ)": -2.66, "spread": "0.36 eV (15%)"}, "vibrations": "calculated", "log10_prefactor_per_second_at_500_C": 11.8}, "log10_rate_of_the_fastest_reaction_per_site_per_second": {"r²SCAN+rVV10": [1.4, 1.3, 1.0], "rev-vdW-DF2": [1.2, 1.1, 0.4], "optB88-vdW": [1.7, 1.5, 1.1], "HSE06-D3(BJ)": [2.8, 2.5, 2.1], "spread": [1.6, 1.4, 1.7]}, "other_reactions": [{"equation": "SiHCl₃ → SiHCl₂* + Cl* (one of its paths)", "r²SCAN+rVV10": {"top_eV": -0.18, "reaction_energy_eV": -2.43}}]}, "Si₂N₂O": {"cell": "1.18 nm², 115 atoms before the gas, 1×1 k-points and 540 eV", "doubts": ["Some of these results are doubtful; see the notes after them."], "whole_molecule": {"held_by": "1 bond between its Si and the face's O and 3 hydrogen bonds between its Cl and the face's H", "shortest_distances_Å": {"its Si to the face's O": 1.7, "its Cl to the face's H": 2.01}, "its_most_stretched_bond": "Si–Cl, by 18%", "bader_charge_of_the_bound_molecule_e": 0.02, "binding_energy_eV": {"r²SCAN+rVV10": -0.54, "rev-vdW-DF2": -0.46, "optB88-vdW": -0.6, "HSE06-D3(BJ)": -0.67, "ωB97M-V": -0.5, "spread": "0.21 eV (39%)"}, "vibrations": "calculated", "desorption": {"log10_prefactor_per_second_at_500_C": 12.6, "log10_rate_constant_per_second": {"r²SCAN+rVV10": [10.9, 11.1, 11.3], "rev-vdW-DF2": [11.1, 11.3, 11.5], "optB88-vdW": [10.9, 11.1, 11.3], "HSE06-D3(BJ)": [10.8, 11.0, 11.2], "ωB97M-V": [10.4, 10.7, 10.9], "spread": [0.7, 0.6, 0.6]}}}, "fastest_reaction_by_r²SCAN+rVV10_at_500_C": {"equation": "O–H* + SiHCl₃ → O–SiHCl₂* + HCl", "sort": "exchange of its Cl with the face's O–H", "lengths_at_its_top_Å": {"O–H, parting": 2.77, "Si–Cl, parting": 2.24, "Si–O, forming": 1.68}, "earlier_saddle_on_the_way_to_the_bound_molecule_eV": {"r²SCAN+rVV10": -0.21, "rev-vdW-DF2": -0.16, "optB88-vdW": -0.27, "HSE06-D3(BJ)": -0.33, "ωB97M-V": -0.11, "spread": "0.22 eV (105%)"}, "barrier_eV": {"r²SCAN+rVV10": 0.19, "rev-vdW-DF2": 0.16, "optB88-vdW": 0.18, "HSE06-D3(BJ)": 0.19, "ωB97M-V": 0.25, "spread": "0.09 eV (47%)"}, "top_eV": {"r²SCAN+rVV10": -0.35, "rev-vdW-DF2": -0.29, "optB88-vdW": -0.42, "HSE06-D3(BJ)": -0.49, "ωB97M-V": -0.25, "spread": "0.24 eV (69%)"}, "reaction_energy_with_the_by_product_in_the_gas_eV": {"r²SCAN+rVV10": -0.56, "rev-vdW-DF2": -0.49, "optB88-vdW": -0.63, "HSE06-D3(BJ)": -0.67, "ωB97M-V": -0.62, "spread": "0.18 eV (32%)"}, "desorption_barrier_of_the_by_product_eV": {"r²SCAN+rVV10": 0.81, "rev-vdW-DF2": 0.72, "optB88-vdW": 0.78, "HSE06-D3(BJ)": 0.78, "ωB97M-V": 0.71, "spread": "0.10 eV (12%)"}, "vibrations": "calculated and estimated", "log10_prefactor_per_second_at_500_C": 13.6, "notes_on_the_results": {"doubts": ["The bound molecule, or a like form of it, lies on its path, past a saddle at -0.21 eV in r²SCAN+rVV10. That saddle counts in the rate from the gas and in desorption, though another way in might be lower. The top that is given is the highest after it, and its vibrations are estimated.", "At its path's end the HCl has given its proton to another atom, so its desorption energy includes its forming again."]}}, "log10_rate_of_the_fastest_reaction_per_site_per_second": {"r²SCAN+rVV10": [0.1, -0.1, -0.2], "rev-vdW-DF2": [-0.3, -0.5, -0.6], "optB88-vdW": [0.5, 0.3, 0.1], "HSE06-D3(BJ)": [1.0, 0.7, 0.4], "ωB97M-V": [-0.7, -0.7, -0.6], "spread": [1.7, 1.4, 1.0]}, "other_reactions": [{"equation": "N–H* + SiHCl₃ → N–SiHCl₂* + HCl", "r²SCAN+rVV10": {"top_eV": -0.03, "reaction_energy_with_the_by_product_in_the_gas_eV": -0.02}}], "notes_on_the_results": {"doubts": ["One of the face's protons moved to, or well towards, another atom under the bound molecule. The binding includes that, and no barrier to it was searched for."]}}}, "comparison": {"about": "These are calculated steps on ideal slabs, and no forecast of whether or where a film grows, even where the methods agree. A rule that we built on such steps called 22 of 50 published cases of selective deposition rightly (44%), where always saying “no selectivity” gets 25. What follows comes from the same states as the rates above. The precursor's uptake is how often an empty site gains it for at least a second. Where the bound molecule stays that long, every collision is assumed to count, less any that a calculated saddle before that state turns back. Otherwise it's the collisions times the chance of its likeliest reaction that leaves its central atom there. It has a range where a product can fall back or carry that atom off, or where the whole molecule, if it ignored its neighbours, would fill most sites but leaves within a second, as the further step that uses that state up takes a second or no time. Where r²SCAN+rVV10 has a by-product leave within that second, its calculated exit is the further step, and gives no range.", "log10_of_the_precursor's_uptake_on_bare Si_over_that_on_Si₂N₂O": {"r²SCAN+rVV10": [1.3, 1.4, 1.2], "rev-vdW-DF2": [1.6, 1.5, 1.0], "optB88-vdW": [1.2, 1.2, 1.0], "HSE06-D3(BJ)": [1.8, 1.8, 1.6], "spread": [0.6, 0.6, 0.6]}, "at_500_C": "By r²SCAN+rVV10, on bare Si the precursor is taken up by reacting (SiHCl₃ → SiHCl₂* + Cl* (one of its paths)), at about 10^1 s⁻¹. On Si₂N₂O the precursor is taken up by reacting (O–H* + SiHCl₃ → O–SiHCl₂* + HCl), at about 10^0 s⁻¹. On Si₂N₂O that reaction may have an easier way than the one that is given, so the rate may be too low. Its calculated uptake is at least tenfold faster on bare Si by all 4 methods. It's over 1 s⁻¹ on both by optB88-vdW and HSE06-D3(BJ)."}, "run_times": {"about": "Measured hours of all the calculations that this pair draws on, most of which other records share. A card is a GPU.", "programs": ["dft", "dft", "PET-MAD-S 1.6.0", "simple-dftd3 1.7"], "r²SCAN+rVV10": {"core_hours": 130.88}, "rev-vdW-DF2": {"core_hours": 6.3}, "optB88-vdW": {"core_hours": 8.06}, "HSE06-D3(BJ)": {"core_hours": 26.06}, "ωB97M-V": {"core_hours": 42.31, "card_hours": 0.01}, "searches, and other runs": {"core_hours": 113.4, "card_hours": 0.14}}}